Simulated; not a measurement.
{"conductor": "NiAl (CsCl type)", "space_group": "Pm-3m (221)", "shape": "a free-standing wire along [111]", "atoms_in_the_bare_cut's_repeat": "Al19Ni19", "nominal_diameter_nm_at_r²SCAN's_lattice": 1.07, "series": ["The wires of NiAl (CsCl type) along [111]", "Conductors' bare wires of about 1.25 nm in diameter"], "about": "The ballistic conductance counts the channels that are open along the current, with the atoms at rest. It's the most that this perfect periodic structure could pass, with ideal contacts, and isn't a resistivity: a real line conducts far less once it's longer than a mean free path, and roughness can scatter its surface's states most.", "method": "Plane-wave PAW DFT in VASP, in r²SCAN, PBEsol and RPBE, at 450 eV, with the datasets Al and Ni, about 11 Å of vacuum and no dipole correction. The structure is r²SCAN's, and in PBEsol and RPBE it's scaled evenly to that method's own bulk volume, without being relaxed again. The self-consistent run, which gives the work function, has a Gaussian smearing of 0.06 eV, and k-points that span 60 Å or more. In its fixed potential we took the bands and their slopes at 37 k-points in r²SCAN, on a mesh that is 3 times as fine near the Fermi level. Our own script then continued each level linearly across its cell of that mesh, found the chemical potential at 300 K, and averaged the number of open channels over the electrons' energies. The bulk's values are calculated likewise, along the same direction. The nominal diameter and cross-section are those of a cylinder that holds the conductor's atoms at the bulk's mean volume for an atom. The excess energy is at 0 K, over as much of the bulk crystal as its atoms make. 1 fΩ m² is 10⁻¹⁵ Ω m², and one quantum is 77.5 µS.", "structure_found_by": "Of the round cuts of about this diameter through the crystal, we took the one that breaks the fewest bonds for its girth and keeps near the formula, by a count of bonds and not by DFT. It keeps r²SCAN's bulk lattice along its axis, in the shortest repeat. PBEsol relaxed all its atoms, both as cut and from a shaken start with no symmetry. The shaken one ended no lower, to within 11 meV, so r²SCAN then relaxed the other. Longer repeats and other packings weren't searched, so it needn't be the lowest form, and a real wire might reconstruct or break up. r²SCAN's relaxation has 0.1 eV of smearing, and k-points that span 40 Å or more. With those it also tried a start with parallel moments and one with mixed signs. No moment of 0.1 μB stayed that lowers the cell by 3 meV, so the final runs start with no spin.", "tests": "Our sums gave free electrons' exact conductance within 1% in one, two and three dimensions, but they can miscount at a node or a small gap, usually upwards, unless the mesh there is very fine. Several metals' bulk conductances are within about 1% of those that a second code, our DFT code, gave by another method, and CoSi's and CuAl2's within 3%. A finer mesh moved most tested bulks' by at most about 1%. In six wires, of Cu, Ru, Mo, NiAl, CoSi and NbAs, a cutoff of 600 eV, 5 Å more vacuum or denser k-points in the self-consistent run moved r²SCAN's conductance by at most 1.3%, its excess energy by 0.2% and its work function by 0.09 eV (2%). Two other settings matter more. ", "lab_check": "The conductance hasn't been checked against measurements. The work functions missed our check, on 24 clean faces of ten elements, in films of 1.5 nm or more, against Derry, Kern and Worth's recommended values (as arXiv:1902.07811 quotes them). On average r²SCAN's were 0.28 eV (5.9%) off, PBEsol's 0.20 eV (4.2%) and RPBE's 0.41 eV (8.7%), mostly too low, where our mark was 5%. Their changes between faces were 38 to 43% off, against a mark of 35%, though about 89% had the right sign.", "results": {"r²SCAN": {"ballistic_conductance_along": {"[111]": {"in_quanta_of_2e2_over_h": 10.0, "per_area_of_the_cross_section_per_fOhm_m2": 0.866, "the_bulk's_per_fOhm_m2": 1.08, "over_the_bulk's": 0.801, "quanta_with_the_chemical_potential_shifted_by_eV": {"-0.2": 8.87, "-0.1": 11.3, "+0.1": 8.87, "+0.2": 11.1}, "conductivity_over_the_bulk's_if_all_states_had_one_lifetime": 0.653}}, "density_of_states_at_the_chemical_potential_per_eV_and_atom_of_the_conductor": 0.366, "the_bulk's_density_of_states": 0.391, "work_function_eV": 4.75, "excess_energy_eV_per_atom": 0.562, "excess_energy_per_nominal_surface_J_m2": 2.06}, "PBEsol": {"lengths_scaled_by": 1.0003, "ballistic_conductance_along": {"[111]": {"in_quanta_of_2e2_over_h": 10.3, "per_area_of_the_cross_section_per_fOhm_m2": 0.889, "the_bulk's_per_fOhm_m2": 1.08, "over_the_bulk's": 0.821, "quanta_with_the_chemical_potential_shifted_by_eV": {"-0.2": 9.12, "-0.1": 11.3, "+0.1": 9.3, "+0.2": 11.9}, "conductivity_over_the_bulk's_if_all_states_had_one_lifetime": 0.657}}, "density_of_states_at_the_chemical_potential_per_eV_and_atom_of_the_conductor": 0.396, "the_bulk's_density_of_states": 0.401, "work_function_eV": 4.72, "excess_energy_eV_per_atom": 0.568, "excess_energy_per_nominal_surface_J_m2": 2.08}, "RPBE": {"lengths_scaled_by": 1.0186, "ballistic_conductance_along": {"[111]": {"in_quanta_of_2e2_over_h": 10.4, "per_area_of_the_cross_section_per_fOhm_m2": 0.868, "the_bulk's_per_fOhm_m2": 1.05, "over_the_bulk's": 0.829, "quanta_with_the_chemical_potential_shifted_by_eV": {"-0.2": 9.38, "-0.1": 11.4, "+0.1": 9.84, "+0.2": 12.5}, "conductivity_over_the_bulk's_if_all_states_had_one_lifetime": 0.665}}, "density_of_states_at_the_chemical_potential_per_eV_and_atom_of_the_conductor": 0.419, "the_bulk's_density_of_states": 0.425, "work_function_eV": 4.54, "excess_energy_eV_per_atom": 0.469, "excess_energy_per_nominal_surface_J_m2": 1.65}}, "agreement_on_the_conductance_per_area": {"[111]": {"range_across_methods_as_percent_of_their_mean": 3, "it_is": "below the bulk's in every method"}}, "inside_the_wire": {"about": "In r²SCAN. The shares of the conductance along [111] weigh each state by its projections on the atoms' spheres, which favour d orbitals.", "a_bond_joins_atoms_of_the_ideal_cut_within_A": 2.97, "percent_of_the_bulk's_bonds_lost": 23, "mean_change_in_a_bond's_length_percent": -1.2, "widest_distance_across_between_nuclei_A": 9.2, "percent_of_atoms_that_lost_a_bond": 63, "percent_of_the_conductance_on_those": 63}, "structure_in_r²SCAN": {"repeat_A": [[4.9564, 0.0, 0.0]], "currents'_directions": {"[111]": [1.0, 0.0, 0.0]}, "atoms_A": [["Ni", 0.0, 5.075, 8.79], ["Al", 2.478, 5.075, 8.79], ["Ni", 3.252, 6.215, 10.764], ["Ni", 1.704, 7.354, 8.79], ["Ni", 1.704, 3.935, 10.764], ["Ni", 3.253, 6.215, 6.816], ["Ni", 3.253, 2.796, 8.79], ["Ni", 1.704, 3.935, 6.816], ["Al", 0.807, 6.212, 10.76], ["Al", 4.149, 7.349, 8.79], ["Al", 4.149, 3.938, 10.76], ["Al", 0.807, 6.212, 6.821], ["Al", 0.807, 2.801, 8.79], ["Al", 4.149, 3.938, 6.821], ["Ni", 0.0, 8.477, 10.754], ["Ni", 0.0, 5.075, 12.719], ["Ni", 0.0, 8.477, 6.826], ["Ni", 0.0, 1.673, 10.754], ["Ni", 0.0, 5.075, 4.862], ["Ni", 0.0, 1.673, 6.826], ["Al", 2.478, 8.672, 10.867], ["Al", 2.478, 5.075, 12.943], ["Al", 2.478, 5.075, 4.637], ["Al", 2.478, 1.478, 6.714], ["Al", 2.478, 8.672, 6.714], ["Al", 2.478, 1.478, 10.867], ["Ni", 1.59, 7.283, 12.615], ["Ni", 3.367, 9.491, 8.79], ["Ni", 3.367, 2.867, 12.615], ["Ni", 1.59, 7.283, 4.966], ["Ni", 1.59, 0.659, 8.79], ["Ni", 3.367, 2.867, 4.965], ["Al", 4.11, 7.374, 12.772], ["Al", 0.847, 9.673, 8.79], ["Al", 0.847, 2.776, 12.772], ["Al", 4.11, 0.477, 8.79], ["Al", 0.847, 2.776, 4.808], ["Al", 4.11, 7.374, 4.808]]}, "run_times": ["r²SCAN relaxation of a bulk crystal, in VASP, 2 runs (2 atoms): 11 to 27 s each on 16 vCPUs (AMD EPYC).", "r²SCAN bands of a bulk crystal, in VASP (2 atoms): 209 s on 16 vCPUs (AMD EPYC).", "PBEsol relaxation of a bulk crystal, in VASP, 2 runs (2 atoms): 7 to 8 s each on 16 vCPUs (AMD EPYC).", "PBEsol bands of a bulk crystal, in VASP (2 atoms): 84 s on 16 vCPUs (AMD EPYC).", "RPBE relaxation of a bulk crystal, in VASP, 2 runs (2 atoms): 8 to 10 s each on 16 vCPUs (AMD EPYC).", "RPBE bands of a bulk crystal, in VASP (2 atoms): 85 s on 16 vCPUs (AMD EPYC).", "PBEsol relaxation of a wire, in VASP, 2 runs (38 atoms): 530 to 542 s each on 32 vCPUs (AMD EPYC).", "r²SCAN relaxation of a wire, in VASP (38 atoms): 1,053 s on 32 vCPUs (AMD EPYC).", "r²SCAN single point of a wire, in VASP, 2 runs (38 atoms): 893 to 1,241 s each on 32 vCPUs (AMD EPYC).", "r²SCAN bands of a wire, in VASP (38 atoms): 1,355 s on 32 vCPUs (AMD EPYC).", "r²SCAN single point of a bulk crystal, in VASP (2 atoms): 45 s on 16 vCPUs (AMD EPYC).", "PBEsol bands of a wire, in VASP (38 atoms): 1,278 s on 32 vCPUs (AMD EPYC).", "PBEsol single point of a bulk crystal, in VASP (2 atoms): 23 s on 16 vCPUs (Intel Xeon).", "RPBE bands of a wire, in VASP (38 atoms): 1,707 s on 32 vCPUs (Intel Xeon).", "RPBE single point of a bulk crystal, in VASP (2 atoms): 45 s on 16 vCPUs (AMD EPYC)."]}